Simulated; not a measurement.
{"material": "amorphous SiO₂/largely crystalline HfO₂ with an oxide layer of 75% Po and 25% Dy", "family": "dipole layers between amorphous silica and largely crystalline hafnia", "design": {"dopant": "Dy", "codopant": "Po", "share": 75}, "added_cations_1e14_per_cm2": {"Dy": 1.81, "Po": 5.44}, "method": "Learned potentials made this structure. NEP89 quenched the two films, and PET-MAD relaxed them, and then, with every mass set to 25 u, melted the middle of the stack at 5000 K, held it at 3200 K for 4.5 ps, cooled it to 1400 K in 9 ps and then to 100 K, and relaxed it. r²SCAN in our DFT code at 500 eV (PAW, Γ point, dipole correction) then relaxed it for up to 12 steps, towards 0.12 eV/Å. Atoms tagged 0 stayed where the potentials put them, and those tagged 2 moved as one body. The undoped stacks' and crystalline oxides' values were calculated beforehand in our DFT code, with the same PAW files. A threshold shift is the vacuum step of a blank, which is the same stack with a layer of HfO₂, less this stack's. The learned potential is poor for open 4f shells, so it melted Y in place of Dy, and only the DFT relaxation tells the two apart. There Dy is trivalent, with its 4f electrons held in the core, so their levels are left out of the gap.", "check_against_measurements": "This method missed its check: for six elements, differences between mean shifts were 0.32 V off, where 0.25 was allowed and predicting no change gives 0.44. That supports a large change's direction, and not its size. The other quantities are unchecked. Measured with Dy alone, in other stacks: about −0.25 V from a 1 nm cap, of which an unknown share reached the interface (Van Elshocht et al., Journal of Vacuum Science and Technology B 27, 209, 2009). No measured shift was compared for Po.", "limits": "There is no silicon channel, gate metal or fixed charge, and the layer was put at the interface by hand. The potentials have no explicit long-range electrostatics. PET-MAD's energies favour large dipoles more than r²SCAN's do, so it probably exaggerates differences between layers. The slab's free faces can set its gap. The melt's height is fixed by an assumed volume for each oxide, which the added thickness mostly repeats.", "note": "This is one small glass. Its step scatters from glass to glass by 0.6 to 1.2 V, depending on the layer, so only the mean of many is a prediction. A state's shares are as our DFT code divides it among the atoms, and another division would give other shares.", "caution": "Some of these results are doubtful; see the notes after them.", "zero_of_the_shifts": "The blank only adds HfO₂ to HfO₂, which should shift nothing, yet its vacuum step lies 0.26 ± 0.05 V from that of the stack with no layer, for an unknown cause. So the zero of these shifts is unsure by about that much, and those from the blank were mostly more negative than the measured ones.", "threshold_shift_of_all_cells_V": {"mean": -0.756, "standard_error": 0.068, "cells": 127, "mean_from_the_stack_with_no_layer": -0.495}, "r2SCAN": {"vacuum_step_hafnia_less_silica_eV": -1.018, "slab_gap_eV": 3.479, "highest_filled_state_shares": {"O": 0.96, "Si": 0.0, "Hf": 0.04, "Po": 0.0, "Dy": 0.0}, "lowest_empty_state_shares": {"O": 0.48, "Si": 0.01, "Hf": 0.02, "Po": 0.48, "Dy": 0.01}, "threshold_shift_V": -0.501, "largest_force_left_eV_per_angstrom": 0.227, "dopants": {"Dy": {"effective_coordination_number": 4.91, "oxygen_bond_angstrom": 2.257, "share_of_its_oxygens_on_Si": 0.4, "share_of_its_oxygens_on_Hf": 0.6}, "Po": {"effective_coordination_number": 3.9, "oxygen_bond_angstrom": 2.101, "share_of_its_oxygens_on_Si": 0.2, "share_of_its_oxygens_on_Hf": 0.7}}, "Si_O_Si_bridges": 40, "oxygens_on_one_Si": 16, "O_O_bonds": 0}, "structure_from_the_learned_potentials": {"cell_angstrom": [10.5, 10.5, 30.0], "elements": "O Si O Si O O O Si O O Si Si O O Si Si O Si O Si O O O O O O Si O O Si Si O Si O O O O O O O O O Si O Si Si Si Si O O O O O O O O Si Si O O O O Si Si O O Si O O O O Si O O Hf O Hf O O O O O O O Hf Hf O Hf O O O O O O O O O O O Hf O Hf O O O Hf Hf O Hf O Hf O O O O Hf O O O O O Hf Hf Hf O Hf O Hf O O O O O Hf Hf O Hf Hf Hf O Hf O Hf O O Po O O O Po O Dy O Po O O Po O O O O O O Po Dy Po O", "tags": "10011010111001110001011000111001110010000001100101111000100010110011111012112111111111122212211122222221211122212221212122211111222121122221112211111111111111111111111", "positions_angstrom": [[7.953, 2.703, 11.413], [8.084, 5.656, 6.824], [2.458, 1.23, 8.02], [0.075, 1.211, 12.408], [4.474, 6.39, 10.14], [4.621, 7.228, 5.729], [2.426, 3.101, 10.153], [8.967, 0.831, 7.408], [1.016, 1.366, 16.339], [6.742, 8.587, 11.06], [3.044, 3.513, 11.689], [7.81, 8.662, 7.025], [7.625, 8.585, 8.658], [8.336, 6.57, 10.84], [4.547, 6.137, 11.776], [6.855, 9.507, 9.747], [8.011, 5.58, 8.452], [2.859, 3.557, 5.991], [8.404, 7.239, 6.497], [5.311, 3.509, 19.657], [5.014, 1.647, 7.466], [8.38, 7.966, 13.042], [8.999, 0.649, 12.651], [6.356, 9.006, 6.393], [0.539, 3.223, 8.188], [4.599, 8.04, 8.192], [5.079, 1.525, 11.408], [9.526, 4.41, 10.379], [4.482, 2.58, 14.87], [5.016, 5.669, 6.143], [3.93, 6.607, 8.618], [7.744, 0.277, 10.327], [1.228, 7.359, 9.467], [3.295, 5.097, 11.953], [9.648, 1.973, 6.459], [4.716, 5.544, 7.721], [0.578, 0.398, 11.062], [10.43, 6.488, 9.176], [6.643, 5.344, 6.059], [5.637, 10.237, 8.982], [2.336, 6.854, 8.376], [2.965, 3.714, 7.602], [6.07, 1.26, 8.613], [4.542, 2.942, 11.872], [6.393, 6.658, 16.989], [10.417, 3.417, 6.67], [4.815, 8.59, 6.663], [8.245, 8.041, 11.438], [9.85, 0.458, 8.702], [9.428, 8.943, 10.767], [6.308, 10.056, 18.924], [2.297, 2.9, 12.984], [1.711, 7.231, 10.992], [3.967, 4.629, 5.396], [7.546, 1.38, 7.966], [0.984, 8.976, 9.268], [7.746, 1.149, 11.705], [3.644, 0.997, 6.878], [3.87, 9.921, 6.448], [9.304, 4.615, 6.439], [3.978, 0.368, 11.384], [1.226, 3.705, 5.687], [9.074, 5.761, 9.664], [9.155, 3.723, 11.789], [8.76, 9.914, 6.62], [3.258, 1.998, 5.631], [10.373, 9.978, 9.897], [8.532, 0.956, 17.561], [5.74, 2.03, 9.971], [6.302, 0.988, 12.384], [2.352, 3.646, 16.132], [2.073, 2.758, 8.554], [7.058, 2.937, 16.325], [3.21, 9.082, 22.782], [8.165, 3.883, 18.0], [8.442, 7.809, 20.933], [1.457, 7.967, 23.068], [1.426, 7.979, 20.955], [7.518, 5.522, 16.74], [3.474, 10.122, 19.367], [9.622, 3.472, 16.537], [8.036, 5.238, 19.396], [9.774, 7.174, 15.153], [3.665, 8.846, 17.228], [2.721, 1.083, 20.496], [2.151, 10.407, 17.461], [4.783, 2.258, 20.656], [10.208, 0.054, 24.171], [8.457, 4.152, 24.597], [4.956, 4.151, 24.604], [9.899, 2.996, 18.979], [8.459, 1.346, 24.546], [1.46, 9.406, 24.595], [5.202, 7.878, 20.889], [6.174, 7.179, 18.554], [1.444, 2.618, 20.985], [10.207, 9.082, 22.781], [8.456, 9.404, 24.597], [4.957, 6.594, 24.547], [3.209, 5.302, 24.173], [10.205, 1.304, 22.586], [3.21, 0.051, 24.174], [1.454, 6.596, 24.54], [8.799, 0.062, 20.205], [1.454, 1.347, 24.543], [10.156, 1.674, 20.498], [10.145, 8.782, 20.019], [5.57, 4.86, 20.457], [6.708, 0.052, 24.173], [3.21, 3.832, 22.782], [8.456, 2.716, 23.071], [8.95, 8.433, 18.266], [6.704, 3.833, 22.783], [3.209, 1.305, 22.591], [4.958, 9.403, 24.6], [2.41, 2.045, 14.779], [6.702, 6.556, 22.591], [6.683, 2.694, 19.077], [6.705, 9.083, 22.781], [0.951, 0.068, 20.558], [10.207, 6.554, 22.587], [8.456, 7.967, 23.071], [6.706, 5.301, 24.175], [7.632, 9.53, 17.366], [6.677, 0.379, 15.73], [4.549, 8.45, 19.127], [3.251, 6.732, 18.96], [0.872, 3.02, 17.534], [1.46, 4.154, 24.597], [3.209, 6.555, 22.589], [4.961, 1.346, 24.549], [2.031, 8.78, 13.456], [8.459, 6.593, 24.541], [3.304, 5.129, 17.22], [6.898, 6.475, 20.442], [10.209, 3.83, 22.782], [4.958, 7.965, 23.072], [1.459, 2.716, 23.069], [10.208, 5.302, 24.17], [10.422, 2.774, 12.127], [7.03, 1.019, 20.362], [8.343, 2.427, 21.026], [4.957, 2.715, 23.073], [6.706, 1.307, 22.589], [0.84, 9.209, 18.339], [10.175, 8.916, 14.211], [0.126, 6.753, 19.261], [3.387, 0.476, 15.79], [4.431, 3.8, 18.321], [8.606, 1.598, 15.661], [4.177, 7.62, 12.451], [0.221, 7.41, 17.15], [2.121, 1.683, 18.602], [2.872, 8.94, 11.625], [1.625, 4.785, 18.326], [0.868, 0.848, 13.745], [1.741, 6.038, 20.236], [2.236, 6.555, 16.127], [9.092, 9.838, 15.678], [8.787, 4.649, 13.036], [1.376, 9.01, 15.834], [5.9, 5.822, 12.602], [4.929, 6.151, 16.462], [3.223, 8.148, 15.282], [7.602, 6.063, 13.965], [5.257, 1.701, 16.462], [6.817, 8.014, 16.204]]}, "structure_after_r2SCAN": {"cell_angstrom": [10.5, 10.5, 30.0], "elements": "O Si O Si O O O Si O O Si Si O O Si Si O Si O Si O O O O O O Si O O Si Si O Si O O O O O O O O O Si O Si Si Si Si O O O O O O O O Si Si O O O O Si Si O O Si O O O O Si O O Hf O Hf O O O O O O O Hf Hf O Hf O O O O O O O O O O O Hf O Hf O O O Hf Hf O Hf O Hf O O O O Hf O O O O O Hf Hf Hf O Hf O Hf O O O O O Hf Hf O Hf Hf Hf O Hf O Hf O O Po O O O Po O Dy O Po O O Po O O O O O O Po Dy Po O", "tags": "10011010111001110001011000111001110010000001100101111000100010110011111012112111111111122212211122222221211122212221212122211111222121122221112211111111111111111111111", "positions_angstrom": [[7.859, 2.714, 11.401], [8.084, 5.656, 6.824], [2.458, 1.23, 8.02], [-0.048, 1.158, 12.35], [4.442, 6.409, 10.145], [4.621, 7.228, 5.729], [2.4, 3.099, 10.142], [8.967, 0.831, 7.408], [0.483, 1.264, 16.171], [6.672, 8.57, 11.014], [2.979, 3.526, 11.677], [7.81, 8.662, 7.025], [7.625, 8.585, 8.658], [8.292, 6.545, 10.804], [4.489, 6.151, 11.777], [6.839, 9.503, 9.728], [8.011, 5.58, 8.452], [2.859, 3.557, 5.991], [8.404, 7.239, 6.497], [4.742, 3.384, 19.486], [5.014, 1.647, 7.466], [8.208, 7.922, 12.995], [8.884, 0.609, 12.621], [6.356, 9.006, 6.393], [0.539, 3.223, 8.188], [4.599, 8.04, 8.192], [4.99, 1.51, 11.4], [9.508, 4.404, 10.404], [4.129, 2.489, 14.788], [5.016, 5.669, 6.143], [3.93, 6.607, 8.618], [7.718, 0.272, 10.31], [1.225, 7.356, 9.447], [3.234, 5.109, 11.934], [9.648, 1.973, 6.459], [4.716, 5.544, 7.721], [0.512, 0.373, 11.028], [10.43, 6.488, 9.176], [6.643, 5.344, 6.059], [5.637, 10.237, 8.982], [2.336, 6.854, 8.376], [2.965, 3.714, 7.602], [6.07, 1.26, 8.613], [4.459, 2.924, 11.888], [5.905, 6.566, 16.79], [10.417, 3.417, 6.67], [4.815, 8.59, 6.663], [8.16, 8.003, 11.395], [9.85, 0.458, 8.702], [9.382, 8.906, 10.762], [5.766, 9.928, 18.693], [2.143, 2.942, 12.916], [1.711, 7.22, 10.965], [3.967, 4.629, 5.396], [7.546, 1.38, 7.966], [0.984, 8.976, 9.268], [7.654, 1.156, 11.67], [3.644, 0.997, 6.878], [3.87, 9.921, 6.448], [9.304, 4.615, 6.439], [3.897, 0.352, 11.393], [1.226, 3.705, 5.687], [9.076, 5.744, 9.658], [9.063, 3.725, 11.801], [8.76, 9.914, 6.62], [3.258, 1.998, 5.631], [10.328, 9.944, 9.878], [8.045, 0.855, 17.414], [5.685, 2.013, 9.974], [6.224, 0.973, 12.364], [1.878, 3.547, 16.015], [2.073, 2.758, 8.554], [6.567, 2.838, 16.217], [2.587, 8.961, 22.582], [7.65, 3.761, 17.838], [7.829, 7.698, 20.724], [0.835, 7.847, 22.868], [0.868, 7.867, 20.764], [7.046, 5.448, 16.509], [2.952, 10.048, 19.19], [9.118, 3.396, 16.335], [7.428, 5.119, 19.198], [9.363, 7.13, 15.117], [3.192, 8.738, 17.057], [2.12, 0.96, 20.325], [1.629, 10.306, 17.288], [4.2, 2.147, 20.48], [9.585, -0.066, 23.97], [7.834, 4.032, 24.396], [4.333, 4.031, 24.404], [9.35, 2.888, 18.787], [7.837, 1.226, 24.345], [0.837, 9.286, 24.394], [4.604, 7.764, 20.689], [5.669, 7.09, 18.349], [0.836, 2.505, 20.786], [9.584, 8.961, 22.581], [7.834, 9.283, 24.396], [4.334, 6.474, 24.347], [2.586, 5.181, 23.972], [9.582, 1.184, 22.386], [2.587, -0.07, 23.973], [0.832, 6.475, 24.339], [8.203, -0.072, 20.019], [0.831, 1.227, 24.343], [9.563, 1.542, 20.305], [9.561, 8.648, 19.834], [4.965, 4.75, 20.268], [6.085, -0.068, 23.973], [2.587, 3.712, 22.582], [7.833, 2.596, 22.87], [8.478, 8.328, 18.033], [6.081, 3.712, 22.583], [2.587, 1.184, 22.39], [4.335, 9.282, 24.4], [2.085, 2.012, 14.667], [6.08, 6.435, 22.391], [6.106, 2.576, 18.903], [6.082, 8.963, 22.58], [0.366, -0.053, 20.378], [9.584, 6.434, 22.386], [7.834, 7.847, 22.87], [6.083, 5.18, 23.974], [7.16, 9.423, 17.154], [6.19, 0.293, 15.588], [4.06, 8.404, 18.925], [2.686, 6.632, 18.742], [0.349, 2.922, 17.355], [0.838, 4.033, 24.396], [2.586, 6.435, 22.389], [4.338, 1.225, 24.349], [1.846, 8.756, 13.355], [7.836, 6.472, 24.34], [2.792, 5.052, 17.081], [6.304, 6.362, 20.251], [9.586, 3.71, 22.581], [4.335, 7.844, 22.871], [0.836, 2.596, 22.869], [9.586, 5.181, 23.969], [10.291, 2.723, 12.129], [6.451, 0.895, 20.199], [7.745, 2.298, 20.818], [4.334, 2.594, 22.873], [6.083, 1.186, 22.389], [0.364, 9.057, 18.188], [9.857, 8.85, 14.18], [-0.476, 6.614, 19.148], [2.964, 0.445, 15.761], [3.863, 3.659, 18.144], [8.117, 1.522, 15.523], [4.093, 7.63, 12.454], [-0.116, 7.219, 17.062], [1.54, 1.578, 18.44], [2.8, 8.921, 11.604], [1.02, 4.77, 18.082], [0.769, 0.744, 13.638], [1.196, 5.955, 20.069], [1.786, 6.414, 15.864], [8.617, 9.795, 15.462], [8.702, 4.631, 13.059], [1.001, 8.868, 15.709], [5.829, 5.816, 12.59], [4.426, 6.058, 16.307], [2.874, 7.992, 15.165], [7.469, 6.011, 14.027], [4.81, 1.59, 16.392], [6.323, 7.917, 15.987]]}, "notes_on_the_results": {"known_limit": "Where our DFT code holds a lanthanide's 4f shell in the core, it uses pslibrary's PAW files with an added f projector. That projector was set by agreement with VASP, so a repeat in VASP isn't wholly independent. "}, "run_times": ["melt and quench of 2 cells with the learned potential PET-MAD, 64 runs (167 atoms): 2,096 to 4,806 s each on 4 vCPUs (AMD EPYC, Intel Xeon).", "r²SCAN relaxation in our DFT code, 128 runs (167 atoms): 538 to 2,374 s each on 16 vCPUs (AMD EPYC, Intel Xeon).", "HSE06 single point in our DFT code, 4 runs (167 atoms): 766 to 1,958 s each on 16 vCPUs (AMD EPYC, Intel Xeon)."]}